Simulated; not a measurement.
{"formula": "Cs4CaPu3O12", "space_group": "Im-3m", "property": "refractive index and optical absorption", "method": {"name": "r²SCAN by independent particles, moved to HSE06's gap, without excitons, local fields, phonons or spin–orbit coupling", "program": "dft", "known_error": "In our test on PbTe, whose gap spin–orbit coupling nearly closes, this method falsely made it a solar cell of 28% efficiency."}, "notes": ["Spin–orbit coupling, which is left out, splits a partly filled f shell, and may change the gap and this spectrum markedly.", "The onsets share the error of HSE06's gap. We have no test on such magnets, and in our tests on four magnetic dioxides of actinides HSE06 missed the measured gap by 0.3 eV on average.", "Coordinates of k are in the reciprocal axes of the conventional cell.", "The remaining notes are on the crystal's structure and ground state.", "A partly filled 5f shell has several states in r²SCAN, and a calculation can end in one that is up to 0.1 eV per atom above the lowest, with another gap and another ranking of the magnetic orders.", "r²SCAN puts the filled 5f levels of plutonium too high and the empty ones too low, so the real gap may be much wider than r²SCAN's, as it was by 1.5 to 2 eV in our tests of three dioxides.", "The ground state's two gaps alone don't show whether spin–orbit coupling has inverted the bands.", "With spin–orbit coupling a gap in r²SCAN is usually too narrow, unless the bands are inverted, so it needn't be nearer the real one than the gap without.", "r²SCAN can choose the wrong magnetic order, or give one to a crystal that really has none."], "caution": "Some of these results are doubtful; see the notes after them.", "values": {"refractive_index_at_long_wavelengths": 2.34, "electronic_permittivity": 5.46, "refractive_index_at_589_nm": 3.5, "abbe_number": null, "onset_of_direct_absorption_at_1_per_μm_eV": 2.09, "onset_above_band_gap_eV": 0.22, "onset_of_direct_absorption_at_10_per_μm_eV": 2.12, "direct_absorption_at_589_nm_per_μm": 7.8, "efficiency_of_an_ideal_solar_cell_0.5_μm_thick_by_direct_absorption_percent": 18.2}, "structure": {"cell": {"a": 8.762}, "sites": [["Cs", "8c", 0.25, 0.25, 0.25], ["Ca", "2a", 0, 0, 0], ["Pu", "6b", 0, 0.5, 0.5], ["O", "12d", 0.25, 0, 0.5], ["O", "12e", 0.2815, 0, 0]], "relaxed_in": "r²SCAN", "starting_structure": "a calculated one from the Alexandria database"}, "ground_state": {"method": "r²SCAN", "program": "dft", "energy_above_hull_meV_per_atom": 43, "magnetic_order": "ferromagnetic"}, "notes_on_the_results": {"notes": ["Spin–orbit coupling takes much of r²SCAN's gap, so this spectrum, which lacks it, may be far from the real one.", "Every transition is moved up by 1.55 eV, which makes the least direct gap 2.09 eV, as in HSE06. The band gap in HSE06 is 1.87 eV, and without phonons nothing is absorbed between the two. The calculated cell is nearly 4 copies of a smaller one, whose bands it folds together, so the least direct gap here may be an indirect gap of that smaller cell.", "The transition across r²SCAN's least direct gap, at a point near k = (0.5, 0.5, 0.29) in this cell's folded zone, is weak: its Kane energy 2|p|²/m is 0.07 eV, as a mean over polarisations. No transition at that point up to 3.0 eV higher has a mean Kane energy of 1 eV. But absorption is strong just above that gap, so the transition across the least direct gap doesn't describe the edge.", "Up to 9 eV, the mean ε₂, smoothed by 0.1 eV, has 7 peaks, of which the lowest in energy and the most prominent are 6.6 at 2.3 eV, 2.0 at 3.6 eV, 3.6 at 4.7 eV and 4.5 at 6.5 eV.", "Light of 589 nm lies above the direct gap, so the index there is the real part of a complex one, which we haven't tested and which can change fast with the wavelength. The index doesn't rise from 656 nm to 486, where it is 2.78 and 2.15, so it has no Abbe number.", "Sunlight (AM1.5G) offers 17.7 mA/cm² above the band gap of 1.87 eV, of which a film 500 nm thick on a mirror, with no reflection at its front, absorbs 12.6 by direct transitions. With only the radiative loss of a perfect absorber with that gap, a film's efficiency would be 18.2%. That is as uncertain as the absorption near the edge.", "The shift exceeds the gap that it corrects, so the strength of the absorption near the edge is uncertain. Where that absorption is strong, the index is uncertain too, even at long wavelengths. In a magnet one shift for all transitions is crude, and those within an ion's own shell, which colour many such crystals, are missing. With Pu, spin–orbit coupling could lower the edge by anything from almost nothing to about 1.2 eV, and no value from this spectrum is corrected for that. If p, d or f levels of Pu form a band edge, spin–orbit coupling mixes them, which can brighten a weak or forbidden transition, though not one that parity forbids. r²SCAN misplaces the f levels of Pu, so the transitions from or to them are unreliable.", "The remaining notes are on the crystal's structure and ground state.", "The ground state's moments on plutonium are the spins alone, without the orbital moments that spin–orbit coupling brings. The real moments on plutonium, and their order, may be quite different, or they may vanish."]}, "run_times": {"this_property": ["HSE06 single point with band energies, 2 runs (20 atoms, 3×3×3 k-mesh, bands at 4 k-points, spin-polarised): 2.1 to 3.8 min each on 16 vCPUs.", "PBEsol+U single point, 2 runs (20 atoms, 2×2×2 k-mesh, spin-polarised): 17 to 23 s each on 4 vCPUs (Intel Xeon).", "PBEsol+U search for the lowest filling of the orbitals (20 atoms, 2×2×2 k-mesh, spin-polarised, light settings): 3.8 min on 4 vCPUs (Intel Xeon).", "r²SCAN single point with independent-particle optics, 2 runs (20 atoms, 256 k-points, spin-polarised): 48 s (1 k-point for the optics, 68 empty bands) and 11 min (109 empty bands, k·p interpolation between the k-points) on 16 vCPUs (Intel Xeon).", "Together these used 5.0 vCPU-hours."]}}